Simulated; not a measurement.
{"formula": "Ca4Ta2O9", "space_group": "P-3c1", "property": "Seebeck coefficient against doping and temperature", "of": {"carriers": "electrons"}, "method": {"name": "Boltzmann equation at a constant relaxation time, on HSE06's bands with spin–orbit coupling, as our own script fitted them to its levels and r²SCAN's", "program": "The DFT code and BoltzTraP2 26.3.1", "known_error": "In our only tests with gaps over 1 eV in r²SCAN, on three oxides and TiCoSb, whose gaps reach 2.2 eV, it fell short of all 14 measured coefficients, typically by a third. Our checks add no k-points between the lines that a note describes, so a value can occasionally be off by several times what they show, above all where many bands cross near an edge, as in a supercell."}, "notes": ["Each mass is that of one parabolic band with as many electrons and the same conductivity or Seebeck coefficient.", "The values without an axis are for grains of all orientations side by side.", "While one sign of carrier conducts, the coefficient depends on how the relaxation time changes with energy, and not on its length. The second set of values has scattering in proportion to the density of states, which in doped crystals missed measurements by more, nearly always falling short, and sometimes had the wrong sign.", "Doping only moves the Fermi level in the static crystal's bands, which is crude at 10²¹ per cm³. Phonon drag and polarons are left out, and whether the crystal can be so doped or so heated isn't calculated.", "The remaining notes are on the crystal's structure and ground state.", "In a wide-gap oxide of Ti, V, Nb, Ta, Mo or W, the gap in r²SCAN is typically 0 to 15% below the measured edge of absorption, by our tests."], "caution": "Some of these results are doubtful; see the notes after them.", "structure": {"cell": {"a": 5.624, "c": 14.736}, "sites": [["Ca", "4d", "1/3", "2/3", 0.0245], ["Ca", "4d", "1/3", "2/3", 0.3051], ["Ta", "4c", 0, 0, 0.1464], ["O", "6f", 0.2617, 0, 0.25], ["O", "12g", 0.0403, 0.3233, 0.911]], "relaxed_in": "r²SCAN", "starting_structure": "a calculated one from the Materials Project"}, "values": {"net_doping_per_cm3": [1e+18, 1e+19, 1e+20, 1e+21], "seebeck_coefficient_microvolt_per_K": {"300 K": [-725, -527, -335, -166], "600 K": [-818, -620, -422, -227], "900 K": [-848, -650, -451, -253]}, "seebeck_coefficient_with_scattering_by_density_of_states_microvolt_per_K": {"300 K": [-590, -392, -199, -37], "600 K": [-722, -524, -327, -142], "900 K": [-786, -588, -390, -199]}, "seebeck_coefficient_by_axis_microvolt_per_K": {"a": {"300 K": [-725, -528, -338, -180], "600 K": [-831, -633, -435, -241], "900 K": [-857, -658, -460, -261]}, "c": {"300 K": [-725, -527, -334, -156], "600 K": [-806, -608, -410, -214], "900 K": [-839, -641, -443, -244]}}, "conductivity_over_relaxation_time_1e18_per_ohm_m_s": {"300 K": [0.0042, 0.042, 0.4, 3.1], "600 K": [0.0023, 0.023, 0.23, 2.1], "900 K": [0.0018, 0.018, 0.18, 1.7]}, "conductivity_over_relaxation_time_by_axis_1e18_per_ohm_m_s": {"a": {"300 K": [0.0028, 0.028, 0.26, 2.0], "600 K": [0.0016, 0.016, 0.16, 1.5], "900 K": [0.0013, 0.013, 0.13, 1.3]}, "c": {"300 K": [0.0071, 0.071, 0.68, 5.3], "600 K": [0.0037, 0.037, 0.36, 3.3], "900 K": [0.0027, 0.027, 0.26, 2.5]}}, "fermi_level_above_the_conduction_band_bottom_eV": {"300 K": [-0.15, -0.09, -0.03, 0.04], "600 K": [-0.38, -0.26, -0.14, -0.01], "900 K": [-0.62, -0.44, -0.26, -0.08]}, "conductivity_mass_in_electron_masses": {"300 K": [6.7, 6.7, 7.0, 9.2], "600 K": [12, 12, 12, 13], "900 K": [16, 16, 16, 17]}, "seebeck_mass_in_electron_masses": {"300 K": [6.0, 6.0, 6.3, 7.1], "600 K": [6.2, 6.2, 6.2, 6.0], "900 K": [5.2, 5.2, 5.2, 5.0]}, "highest_power_factor_over_relaxation_time_1e10_W_per_m_K2_s": {"300 K": 8.5, "600 K": 11, "900 K": 11}, "doping_at_that_power_factor_per_cm3": {"300 K": 9e+20, "600 K": 1e+21, "900 K": 1e+21}, "seebeck_coefficient_at_that_power_factor_microvolt_per_K": {"300 K": -172, "600 K": -227, "900 K": -253}, "gap_of_these_bands_eV": 6.24}, "ground_state": {"method": "r²SCAN", "program": "dft", "energy_above_hull_meV_per_atom": 16, "magnetic_order": "none"}, "notes_on_the_results": {"notes": ["The electrons are so heavy that they may hop rather than move in bands, which the calculation assumes.", "The bands are r²SCAN's, corrected by a fit to HSE06's own levels at 28 k-points. Near the edges the fit misses a point that is left out of it by about 3 meV, on average.", "The bands have a gap of 6.24 eV, against a gap of 5.03 eV in r²SCAN with spin–orbit coupling.", "The sums count the calculated bands' states within 1.2 eV of the band edges, with BoltzTraP2's limit on the Fermi function's argument (fd._FD_XMAX) set to 60. For the second set, our script finds the mean squared velocity at each energy in bins of 0.005 meV, on up to eight randomly shifted k-meshes.", "BoltzTraP2 interpolated the bands from 280 k-points that symmetry leaves distinct, and misses further points near the edges by about 1 meV. The crystal's lattice planes lie up to 14.7 Å apart, so each k-point near a band edge was put on a line of 16 across the zone, at right angles to those planes. As a check, the sums were repeated with lines of half as many, and with a Fourier series that is smoother from one line to the next, each time with other random shifts. That changes the given tables of Seebeck coefficients and conductivities by 2% or less, with a coefficient's size taken as at least 86 μV/K and at most 500.", "The highest power factor is sought among the dopings of 10¹⁷ to 10²¹ per cm³ that give the coefficient the carriers' own sign, and leave the Fermi level within 0.5 eV of the gap. At 600 and 900 K it is still rising at one of those limits.", "The remaining notes are on the crystal's structure and ground state.", "The crystal lies 16 meV per atom above another structure of this formula, one from the Materials Project in space group P2_1/c."]}, "run_times": {"this_property": ["r²SCAN+SOC single point with band energies, 4 runs (30 atoms, 36 k-points): from 10 s (bands at 3 k-points) to 48 s (bands at 41 k-points) on 16 vCPUs (AMD EPYC), summing to 1.7 min.", "Gaussian-process model of a hybrid's correction to the bands, 3 runs: 1 to 2 s each on 4 vCPUs (AMD EPYC), summing to 5 s.", "HSE06+SOC single point with band energies, 3 runs (30 atoms, 9 k-points, light settings): from 2.3 min to 2.7 min (both of those: bands at 9 k-points) on 32 vCPUs, summing to 7.3 min.", "r²SCAN+SOC single point with band energies, 5 runs (30 atoms, 36 k-points): from 2.1 min to 3.5 min (both of those: bands at 53 k-points) on 16 vCPUs (Intel Xeon), summing to 14 min.", "BoltzTraP2, band interpolation and Boltzmann transport, 3 runs (30 atoms, 33 bands): from 35 s (144 irreducible k-points) to 57 s (280 irreducible k-points) on 4 vCPUs (AMD EPYC), summing to 2.2 min.", "Together these used 8.4 vCPU-hours."]}}